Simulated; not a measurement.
{"formula": "Ti3Sb2(PO4)6", "space_group": "R3", "property": "relaxed structure and formation energy", "method": {"name": "r²SCAN", "program": "dft", "known_error": "On oxides and halides in our tests, it missed measured formation enthalpies by 0.07 eV per atom and volumes by 1% on average. Its competing phases and elements may have used any of our builds. Put on one zero, their energies agreed within 0.13 meV per atom in nine of ten, but about one magnetic run in fifty ended in another state."}, "notes": ["The values with spin–orbit coupling rest on a further run, with no atom moved. All the others leave it out.", "The hull is built from a list of measured and predicted phases of these elements, in the same method. Most of those were relaxed by a learned potential and then loosely by DFT, which in a few left the potential's cell as it was.", "In our tests the cohesive energies of 22 transition metals missed by 0.4 eV per atom on average, and a compound carries its elements' errors in proportion.", "A label such as Ti1 counts that element's sites, in the structure's order.", "Our list of phases has no other structure of this formula, so none was compared.", "The relaxed crystal is itself among the listed phases, one from the Materials Project.", "The gap in r²SCAN is typically 20 to 30% too narrow, by our tests."], "caution": "Some of these results are doubtful; see the notes after them.", "structure": {"cell": {"a": 8.397, "c": 22.856}, "sites": [["Ti", "3a", 0, 0, 0], ["Ti", "3a", 0, 0, 0.2061], ["Ti", "3a", 0, 0, 0.5248], ["Sb", "3a", 0, 0, 0.375], ["Sb", "3a", 0, 0, 0.8193], ["P", "9b", 0.0156, 0.7243, 0.1049], ["P", "9b", 0.0245, 0.3357, 0.2802], ["O", "9b", -0.0131, 0.1787, 0.5645], ["O", "9b", -0.0706, 0.1459, 0.2508], ["O", "9b", 0.0519, 0.833, 0.0491], ["O", "9b", 0.0504, 0.8428, 0.158], ["O", "9b", 0.0718, 0.8494, 0.7714], ["O", "9b", 0.1202, 0.3326, 0.3348], ["O", "9b", 0.1817, 0.4566, 0.621], ["O", "9b", 0.1537, 0.6505, 0.1114]], "relaxed_in": "r²SCAN", "before_relaxation": {"source": "a calculated one from the Materials Project", "space_group": "R3", "cell": {"a": 8.717, "c": 21.684}, "sites": [["Ti", "3a", 0, 0, 0], ["Ti", "3a", 0, 0, 0.2126], ["Ti", "3a", 0, 0, 0.5186], ["Sb", "3a", 0, 0, 0.3603], ["Sb", "3a", 0, 0, 0.8311], ["P", "9b", 0.0122, 0.7204, 0.1099], ["P", "9b", 0.0441, 0.3715, 0.287], ["O", "9b", 0.005, 0.1883, 0.5604], ["O", "9b", 0.0067, 0.1742, 0.2757], ["O", "9b", 0.0181, 0.8217, 0.0519], ["O", "9b", 0.0178, 0.8238, 0.1688], ["O", "9b", 0.028, 0.8235, 0.7799], ["O", "9b", 0.1383, 0.4356, 0.346], ["O", "9b", 0.1645, 0.4765, 0.6141], ["O", "9b", 0.1798, 0.6985, 0.1114]]}}, "values": {"formation_energy_eV_per_atom": -2.45, "energy_above_hull_meV_per_atom": 70, "cohesive_energy_eV_per_atom": 5.53, "band_gap_eV": 2.77, "gap_is_direct": false, "least_direct_gap_eV": 2.78, "density_g_per_cm3": 3.42, "volume_Å3_per_atom": 13.29, "magnetic_order": "none", "formation_energy_with_spin_orbit_eV_per_atom": -2.448, "band_gap_with_spin_orbit_eV": 2.76, "least_direct_gap_with_spin_orbit_eV": 2.77, "dimensions_of_bonding": 3, "is_polar": true, "nearest_neighbours_Å": {"P–O": 1.49, "Ti–O": 1.8, "Sb–O": 1.98}, "neighbours": {"Ti1": "6 O (3 at 1.89 and 3 at 2.01 Å) [TiO₆ octahedron, angles 86 to 93°]", "Ti2": "6 O (3 at 1.90 and 3 at 1.92 Å) [TiO₆ octahedron, angles 85 to 94°]", "Ti3": "6 O (3 at 1.80 and 3 at 2.33 Å)", "Sb1": "6 O (3 at 2.15 and 3 at 2.62 Å) [distorted SbO₃ trigonal pyramid]", "Sb2": "3 O at 1.98 Å [SbO₃ trigonal pyramid]", "P1 and P2": "4 O at 1.49 to 1.59 Å", "O1, O2, O3, O4 and O7": "1 P at 1.50 to 1.59 Å and 1 Ti at 1.80 to 2.01 Å (P–O–Ti 137 to 166°)", "O5": "1 P at 1.56 Å and 1 Sb at 1.98 Å (P–O–Sb 138°)", "O6": "1 P at 1.49 Å and 1 Sb at 2.62 Å (P–O–Sb 113°)", "O8": "1 P at 1.57 Å, 1 Sb at 2.15 Å and 1 Ti at 2.33 Å"}, "shortest_distances_of_other_pairs_Å": {"Ti–Sb": 3.42}, "lowest_mixture_of_other_formulas": [{"formula": "Ti2O(PO4)2", "space_group": "C2/m", "share_of_atoms": 0.371, "formation_energy_eV_per_atom": -2.845, "structure_is_by_analogy": true}, {"formula": "SbPO4", "space_group": "P2_1/m", "share_of_atoms": 0.343, "formation_energy_eV_per_atom": -2.025, "structure_is_from": "the Materials Project"}, {"formula": "TiP2O7", "space_group": "P2_1/c", "share_of_atoms": 0.286, "formation_energy_eV_per_atom": -2.691, "structure_is_by_analogy": true}], "energy_above_that_mixture_meV_per_atom": 70}, "notes_on_the_results": {"notes": ["DFT reaches this structure both by itself and after a learned potential has taken the relaxation's first steps. No distortion of lower symmetry was looked for, except any that an order of spins or orbitals brings, so the crystal may be unstable against one.", "The crystal's relaxation moved far from the starting structure.", "Through their 6 O, Ti1 and Ti2 each share corners with 6 P. Through its 6 O, Ti3 shares a face with 1 Sb, and corners with 6 P. Through its 6 O, Sb1 shares a face with 1 Ti, and corners with 6 P. Through its 3 O, Sb2 shares corners with 3 P. Through its 4 O, P1 shares corners with 3 Ti and 2 Sb. Through its 4 O, P2 shares corners with 3 Ti and 1 Sb.", "The formation energy is relative to ω-Ti (lower in r²SCAN than its usual form), rhombohedral Sb, black P (measured enthalpies usually start from red P or else from white P, which lies higher) and O₂ molecules.", "No moments survive from a start with parallel spins.", "The band gap is indirect, from the zone-boundary point k = (0, 0.5, 1) to the zone-boundary point k = (0, 0, 1.5). The least direct gap lies at the zone-boundary point k = (0, 0.5, 1). Here k is in the reciprocal axes of the conventional cell."]}, "run_times": {"relaxation_and_ground_state": ["The learned potential PET-MAD, first guess at the structure, which DFT may not use (35 atoms): 23 s on 4 vCPUs (AMD EPYC).", "r²SCAN single point, 3 runs (35 atoms): from 20 s (3×3×3 k-mesh, spin-polarised) to 29 s (25 k-points, spin-polarised) on 16 vCPUs (Intel Xeon), summing to 71 s.", "r²SCAN single point (35 atoms, 16 k-points): 20 s on 4 vCPUs (Intel Xeon).", "r²SCAN relaxation, 2 runs (35 atoms): 19 s (25 k-points, 8 steps) and 25 s (16 k-points, 10 steps) on 16 vCPUs (Intel Xeon).", "r²SCAN single point with band energies, 2 runs (35 atoms, 25 k-points): 31 s (bands at 44 k-points) and 45 s (bands at 56 k-points) on 16 vCPUs (Intel Xeon).", "r²SCAN+SOC single point with band energies (35 atoms, 16 k-points, bands at 9 k-points): 32 s on 16 vCPUs (Intel Xeon).", "Together these used 62 vCPU-minutes."]}}